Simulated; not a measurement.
{"formula": "Rb3Ba2UTe6", "space_group": "C2/m", "property": "electric field gradients and quadrupole couplings", "method": {"name": "r²SCAN+rVV10", "program": "dft", "known_error": "In our tests on 74 crystals, none a known magnet or with a U, 83 quadrupole couplings lay typically 10% from the measured ones, but small ones can be far off, and in four salts with nearly degenerate d orbitals Fe's Mössbauer splittings were mostly 1.6 to 3 times too large."}, "notes": ["The gradients are for atoms at rest. Vzz is the tensor's principal value of largest size. A coupling is the size of eQVzz/h, for the isotope's tabulated quadrupole moment Q (Stone, IAEA, INDC(NDS)-0833, 2021). A site's number counts its element's sites in the structure's order.", "Spin–orbit coupling is left out, which can move the gradients at and beside U and Te. In our tests it moved some heavy elements' by next to nothing, and Bi's in Bi₂Se₃ by over half.", "The gradients are those of the magnetic state, whose order, uneven filling of the orbitals or slight distortion can give a site a gradient or an asymmetry that the structure's symmetry forbids. Where it makes a site's atoms differ, the largest is given. An NQR line leaves out the hyperfine field of that order, which would split it.", "The remaining notes are on the crystal's structure and ground state.", "A partly filled 5f shell has several states in r²SCAN, and a calculation can end in one that is up to 0.1 eV per atom above the lowest, with another gap and another ranking of the magnetic orders.", "The ground state's moments on uranium are the spins alone, without the orbital moments that spin–orbit coupling brings. The real moments on uranium, and their order, may be quite different, or they may vanish.", "With moments on an open 5f shell, the gap in r²SCAN+rVV10 was typically one to two thirds of HSE06's in our tests, both without spin–orbit coupling, which may narrow them.", "r²SCAN+rVV10 can choose the wrong magnetic order, or give one to a crystal that really has none."], "caution": "Some of these results are doubtful; see the notes after them.", "structure": {"cell": {"a": 8.421, "b": 14.537, "c": 8.778, "beta": 108.76}, "sites": [["Rb", "2a", 0, 0, 0], ["Rb", "4g", 0, 0.3233, 0], ["Ba", "4h", 0, 0.1653, 0.5], ["U", "2d", 0, 0.5, 0.5], ["Te", "4i", 0.2807, 0, 0.7137], ["Te", "8j", 0.2174, 0.3524, 0.7107]], "relaxed_in": "r²SCAN+rVV10", "starting_structure": "a calculated one from the Alexandria database"}, "values": {"sites": {"Rb1": {"Vzz_1e21_V_per_m2": -4.07, "asymmetry": 0.86, "Vzz_axis": "at 37° to its shortest bond (to Te)", "isotope": "87Rb", "quadrupole_coupling_size_MHz": 13.1, "highest_NQR_line_MHz": 7.33}, "Rb2": {"Vzz_1e21_V_per_m2": -2.56, "asymmetry": 0.1, "Vzz_axis": "at 23° to its shortest bond (to Te)", "isotope": "87Rb", "quadrupole_coupling_size_MHz": 8.25, "highest_NQR_line_MHz": 4.13}, "Ba": {"Vzz_1e21_V_per_m2": 3.52, "asymmetry": 0.17, "isotope": "137Ba", "quadrupole_coupling_size_MHz": 20.1, "highest_NQR_line_MHz": 10.1}, "U": {"Vzz_1e21_V_per_m2": null}, "Te1": {"Vzz_1e21_V_per_m2": 7.94, "asymmetry": 0.23}, "Te2": {"Vzz_1e21_V_per_m2": 8.06, "asymmetry": 0.19}}}, "ground_state": {"method": "r²SCAN+rVV10", "program": "dft", "energy_above_hull_meV_per_atom": 5, "magnetic_order": "antiferromagnetic"}, "notes_on_the_results": {"notes": ["In 10²¹ V/m², Vzz comes out as −1.7 (asymmetry 0.20) at U. That isn't given as a value, since the f shell may be partly filled, and this calculation can't be relied on for which of its orbitals are filled.", "Where the asymmetry is near 1, Vzz's sign and axis say little."]}, "run_times": {"this_property": ["r²SCAN+rVV10 single point with electric field gradients (24 atoms, 48 k-points, spin-polarised): 3.0 min on 16 vCPUs (Intel Xeon)."]}}